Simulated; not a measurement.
{"formula": "Rh7Zn5B3", "space_group": "Pmma", "property": "orbital make-up of the electronic states", "method": {"name": "r²SCAN, with Löwdin's projections of the states", "program": "our DFT code", "known_error": "In our tests on 61 crystals, our DFT code and VASP agreed within 0.05 eV on a centre and 1 point on a share nine times in ten, but another choice of orbitals often changes a share by 10 to 60% of itself, and typically moves a centre by 0.1 eV, or by 0.3 for an early metal's d and 0.7 for a metal's p."}, "notes": ["Our DFT code projects the states on free atoms' orbitals, made orthogonal by Löwdin's method, and our own script averages over energy, so counts and shares are approximate.", "A shell's centre is the mean energy of the middle 80% of its filled states, over all its element's atoms, and its marks are the means around their 10% and 90% points. Its count includes its share of the bonds, so a formally empty shell has one too.", "In our tests against measurement (in arXiv:1505.05245 and arXiv:2007.11150), r²SCAN put the d states of Zn and Cd 1.6 to 3.2 eV too high.", "Energies are from the Fermi level, and states are counted down to −12 eV, or −17 for Zn 3d and B 2p. A shell may have gaps between its marks, so its centre is a mean and needn't be a level. Weight in a distant band can pull a mark far out, and the centre too.", "Densities of states are of both spins, and are converged to about 5%, except beside narrow peaks and in dips. Those at the Fermi level are averaged over about 0.1 eV, so beside a steep edge they take in its tail.", "The rest of the states lies in shells that aren't named, such as most elements' outer s, or in no orbital, as between the atoms. Most metals' empty p shells aren't projected on, so their neighbours' counts and shares take in part of that weight."], "values": {"filled_shells": {"Rh 4d": {"electrons_per_atom": 8.5, "centre_eV": -2.88, "lower_mark_eV": -6.1, "upper_mark_eV": -0.9}, "Zn 3d": {"electrons_per_atom": 10.0, "centre_eV": -7.24, "lower_mark_eV": -7.7, "upper_mark_eV": -6.4}, "B 2p": {"electrons_per_atom": 2.4, "centre_eV": -4.77, "lower_mark_eV": -7.5, "upper_mark_eV": -1.6}}, "states_at_the_fermi_level_per_eV_per_atom": 0.29, "mean_states_per_eV_per_atom_in_ranges_from_the_fermi_level": {"−1.5 to 0 eV": 0.75, "−0.3 to 0 eV": 0.31, "0 to 0.3 eV": 0.27, "0 to 1.5 eV": 0.27}, "shares_at_the_fermi_level_percent": {"Rh 4d": 65, "B 2p": 10, "Zn 3d": 1, "the rest": 24}, "states_at_the_fermi_level_per_eV_per_atom_of_its_element": {"Rh 4d": 0.4, "Zn 3d": 0.011, "B 2p": 0.14}}, "structure": {"cell": {"a": 10.998, "b": 2.835, "c": 11.675}, "sites": [["Rh", "2a", 0, 0, 0], ["Rh", "2e", 0.25, 0, 0.0243], ["Rh", "2e", 0.25, 0, 0.6836], ["Rh", "4i", 0.079, 0, 0.2205], ["Rh", "4i", 0.1254, 0, 0.464], ["Zn", "2f", 0.25, 0.5, 0.313], ["Zn", "4j", 0.0482, 0.5, 0.6347], ["Zn", "4j", 0.1295, 0.5, 0.8478], ["B", "2f", 0.25, 0.5, 0.54], ["B", "4j", 0.1177, 0.5, 0.0933]], "relaxed_in": "r²SCAN", "starting_structure": "a calculated one from the Materials Project"}, "ground_state": {"method": "r²SCAN", "program": "our DFT code", "energy_above_hull_meV_per_atom": 0, "magnetic_order": "none"}, "notes_on_the_results": {"notes": ["Within 1.5 eV of the Fermi level the density of states, per eV and atom and averaged over about 0.1 eV, is highest (1.25) at −1.40 eV. Within 1.5 eV of the Fermi level it is lowest (0.22) at +0.70 eV."]}, "run_times": {"this_property": ["Our DFT code, r²SCAN single point with density of states (30 atoms, 144 k-points, 828-point k-mesh for the density of states): 2.2 min on 16 vCPUs (AMD EPYC)."]}}